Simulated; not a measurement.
{"formula": "Zr3Cu", "space_group": "P4/mmm", "property": "surface energy and work function", "of": {"face": "(0 0 1)", "terminations": ["Zr, with Zr at 2.24 Å and Cu at 3.98 Å beneath it as cut", "Zr, with Cu at 1.74 Å beneath it as cut"]}, "method": {"name": "r²SCAN on a slab", "program": "dft", "known_error": "In our r²SCAN tests, work functions were 0.2 eV too low on average and up to 0.7 (37 faces of 16 crystals), and five elements' mean surface energies within 21% of measurement; compounds' are untested."}, "notes": ["The surface stress is rough: in our test on one face of a metal, it went from 0.8 to 1.9 N/m with the mesh and the thickness.", "The cut breaks 39.3 Zr–Zr (3.18 Å) bonds per nm², for the two new faces together.", "The slab's two sides differ, so its energy and stress are their means, and any pair of numbers is in the order of the terminations.", "The slab is bare and stoichiometric. A learned potential (PET-OMat) chose its cut and starting positions, from which r²SCAN relaxed it, with its middle held. A reconstruction may have been missed, and no other thickness was tried."], "structure": {"cell": {"a": 3.19, "c": 7.958}, "sites": [["Zr", "1a", 0, 0, 0], ["Zr", "2h", 0.5, 0.5, 0.281], ["Cu", "1b", 0, 0, 0.5]], "relaxed_in": "r²SCAN", "starting_structure": "a calculated one from the Alexandria database", "slab": {"atoms": 8, "thickness_A": 15.9, "surface_cell": {"a": 3.19, "b": 3.19, "gamma": 90.0}}}, "values": {"mean_surface_energy_J_per_m2": 1.83, "work_function_eV": [3.73, 3.88], "mean_tensile_surface_stress_averaged_over_directions_N_per_m": 1.6, "outer_atoms_move_out_from_slab_middle_A": [{"Zr": -0.18}, {"Zr": -0.12}]}, "ground_state": {"method": "r²SCAN", "program": "dft", "energy_above_hull_meV_per_atom": 25, "magnetic_order": "none"}, "notes_on_the_results": {"notes": ["Another cut of this face gives 1.8 J/m², as the mean of its two sides."]}, "run_times": {"this_property": ["The learned potential PET-OMat, first guess at the structure, which DFT may not use (4 atoms): 9 s on 4 vCPUs (AMD EPYC).", "The learned potential PET-OMat, screening and relaxations of candidate slabs, 3 runs (at most 112 atoms): from 33 s (1 face) to 3.9 min (14 faces) on 16 vCPUs (AMD EPYC), summing to 5.2 min.", "r²SCAN relaxation in a fixed cell, 3 runs (cell with vacuum): from 28 s (28 atoms, 40 k-points, 5 steps) to 1.7 min (20 atoms, 60 k-points, 6 steps) on 16 vCPUs, summing to 3.0 min.", "r²SCAN relaxation in a fixed cell, 2 runs (8 atoms, 144 k-points, cell with vacuum): 43 s (5 steps) and 46 s (4 steps) on 4 vCPUs (Intel Xeon).", "r²SCAN single point, 3 runs (cell with vacuum): from 28 s (20 atoms, 119 k-points) to 53 s (40 atoms, 68 k-points) on 16 vCPUs (AMD EPYC), summing to 1.9 min.", "r²SCAN single point, 6 runs: from 25 s (4 atoms, 2,601 k-points) to 65 s (8 atoms, 1,428 k-points) on 4 vCPUs, summing to 4.4 min.", "Together these used 3.1 vCPU-hours.", "These runs were for 5 cuts of its faces together."]}}